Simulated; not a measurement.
{"film": "amorphous In–Ti oxide (In:Ti = 5:1)", "defect": "one H in an oxygen vacancy", "series": "Single H atoms in oxygen vacancies in amorphous In–Ti oxide (In:Ti = 5:1), from site to site", "method": "Plane-wave PAW DFT in our DFT code, at the one k-point (¼, ¼, ¼) and at the film's own fixed lattice. r²SCAN found the structures, with the middle of a smooth cutoff at 330 eV in the searches and then at 540 eV. HSE06, DD-PBE0 and HISS are single points at those structures, at 510 eV. DD-PBE0 has 1/ε∞ = 0.24 of exact exchange, by the film's calculated ε∞, and HISS is a double range-separated hybrid. An even number of electrons was relaxed without spin, and then tested for a lower magnetic state in r²SCAN, but in the hybrids' single points only at saddles with a narrow gap, and where Ti has about a fifth or more of r²SCAN's highest filled level. \"HSE06, relaxed\" is no single point, but has each structure converged again in HSE06. At each charge DFT relaxed starting structures about the site, and for a full shell that stayed there a learned potential proposed more. The lowest form at the site was taken, which needn't be the lowest in the cell. Where hops were searched, it then settled, step by step, into any lower minimum that it reaches with its electrons kept, either over less than 0.2 eV or, if that minimum is no hop away, by a way no higher than its lowest hop. Values are for the settled form unless they say otherwise. No search was made for single electrons on one or two Ti ions, which r²SCAN may not hold. Only forms with the H on metal were searched, and a hydroxyl beside trapped electrons may lie lower, as one did by 1.1 eV in r²SCAN in a cell of amorphous SnO₂. Further electrons count as the defect's if a metal within 4.2 Å of the H has a good share of them, so their trap may be a new bond beside it. Some starts at −1 moved metals, an O or the H by 1 to 3 Å to make room for one, and how fast such a form arises is unknown. The learned potential followed up only the first round of those starts, and only where that gave a new or lower form. A formation energy has the Fermi level at the conduction edge, counts O from ½O₂ and H from ½H₂ at rest, and has Kumagai and Oba's correction for a charge's images. A level (q/q′) is the Fermi level at which those charges tie. Levels are counted from the same method's conduction edge in the perfect cell, with its atoms at rest, so a negative one is in the gap and a positive one in the band. That edge is at Γ, from a 2×2×2 mesh. Electrons that spread over more than a quarter of the atoms are the band's, and give no value. Atoms' shares and charges, lengths and harmonic wavenumbers are r²SCAN's. A free energy adds the ideal gas and three modes for each atom that comes or goes, and no other change in the film's vibrations or edges. To see whether the glass itself had relaxed, each full shell's form was undone, with any missing O put back in the best of up to 25 holes. A form one hop away wasn't, and may include such a gain. It's the end of one of the lowest few hops, and others may end lower. A metal counts as bonded to O and to H within 2.65 and 2.45 Å for In and 2.55 and 2.3 Å for Ti. A bond to O is broken or made if it passes that by 0.15 Å on both sides. Coordinates are in Å from the O, the vacant site, the H or the middle of two H.", "film's_making": "The film is modelled by 6 cubic and periodic cells of 155 atoms, with no surface and no hydrogen of their own. They're fully oxidised (In at +3, Ti at +4), so no cation dopes them, and they have no carriers. A learned potential cooled each from a melt, at 30 K/ps from 1,900 to 700 K, at no pressure. Its cations began mixed at random, and cells so small can't show whether they would separate. 1 more of this film's cells was dropped for beginning to crystallise. r²SCAN relaxed the cells to zero pressure, though a cube keeps a shear stress, mostly of 1 to 2 GPa, and aged them: it put a vacancy (neutral, and +2) or a proton at each O, or a hydride beside each metal atom, relaxed, undid that and relaxed again, and kept forms that were over 0.04 eV lower with no O–O or metal–metal bond. A wider search can still find lower ones. A sputtered or ALD film isn't made so, and its structure may differ.", "known_errors": "A random sample of defects was repeated, across some tens of amorphous oxides of In or Sn with various other cations. At the same structures, 34 r²SCAN levels differed in VASP by 0.03 eV, and 70 formation energies by 0.05 (root mean squares; 2 and 4% of the gap). From each method's conduction edge, 136 levels lay on average 0.53 eV higher in r²SCAN than in the RPA with G₀W₀'s edge, and 0.38 higher in HSE06 (20 and 14% of G₀W₀'s gap). DD-PBE0's and HISS's differed from the RPA's by 2 and 4% of it (root mean squares), though their gaps are 19 and 23% wider. None of those was a one-electron level, or that of a hydroxyl's own search. The following tests are of the same methods in amorphous In–Ga–Zn oxides, and not in this film. At 34 sites r²SCAN's search was repeated with twice the effort and another seed. Of their 60 forms, 49 kept their energy within 0.05 eV. Seven came out lower, by up to 0.4 eV (about 30% of r²SCAN's gap), and four higher, by up to 0.75. Forms in five compositions were relaxed again in cells eight times as large, in r²SCAN at the lower cutoff and with no new search. Some bare vacancies then gave their electrons to the band, and fell by 0.4 to 1.5 eV (30% of r²SCAN's gap or more), so the small cell can hold forms that a film wouldn't. They were all three neutral ones whose filled level lay within 0.3 eV of the conduction edge, three of 13 from there to 0.7, and seven of nine at +1 within 0.6, but none of 13 deeper forms. With electrons kept at the defect, 39 levels moved by 0.05 eV (root mean square; 4% of that gap), and 81 formation energies by 0.06, but 20 others, in which more than five atoms move over 0.5 Å, by 0.18 (15%). Those tests were made before starts that rearrange the film were added at −1. With about twice the starts, that form's energy then stayed within 0.05 eV at 11 of 16 sites, fell at two, by up to 0.7 eV (about half of r²SCAN's gap), and rose at three, by up to 0.5. In cells eight times as large, 20 forms with two electrons trapped beside one H were relaxed again too. Five of the nine whose filled level lay over r²SCAN's conduction edge or within 0.3 eV of it gave them to the band, but none of 11 deeper ones. With their electrons kept, their levels moved by 0.05 eV (root mean square; 3% of r²SCAN's gap).", "lab_check": "Nothing that this method gives for defects in this film has been checked against measurements. Against six measured amorphous oxides with Sn or Mg, HSE06's gaps were on average 31% too narrow, and HISS's and DD-PBE0's 12 and 15% off (root mean squares). What follows is of the same method in oxides of In, Ga and Zn alone. We found no measured thermodynamic level or formation energy of this defect in an amorphous film, so those and their trends with composition are unchecked. In crystalline ZnO, r²SCAN makes H on an O site a shallow donor, as is observed. Five of hydrogen's harmonic wavenumbers in crystalline ZnO and In₂O₃ were 5.3% from measured ones in r²SCAN (root mean square, with the stretches' anharmonicity taken out), which just misses our bar of 5%. This defect's two were 8% low and 5% high. HSE06's gap of amorphous InGaZnO₄ is 21% under measured ones, and DD-PBE0's and HISS's are 8 to 9% over.", "cell": {"atoms": "In50 Ti10 O95", "side_Å": 12.68, "film's_density_g/cm³": 6.37}, "site": "cell 6, site 62 (In4), an O that was chosen at random, apart from its cell's others", "that_O_in_the_perfect_film": {"its_metals_(and_how_many_O_each_has)": "In at 2.11 Å (6 O), In at 2.15 Å (6 O), In at 2.19 Å (6 O), In at 2.25 Å (5 O)", "Bader_charge_e": -1.27, "electron's_potential_energy_over_the_mean_at_O_eV": 0.06, "atoms_within_3.5_Å_xyz": "O 0.00 0.00 0.00; In -1.52 0.09 -1.46; In 0.17 -0.95 1.92; In 1.42 -1.37 -0.94; In 1.41 1.76 0.06; O 1.37 1.03 2.02; O -0.63 -1.95 -1.72; O 2.54 0.44 -1.01; O -1.43 1.91 1.67; O -0.11 1.39 -2.59; O 1.99 -1.93 1.05; O -0.56 -2.84 1.07; O -2.51 1.90 -0.81; O 0.09 3.32 -0.33"}, "cell's_gap_eV": {"r²SCAN": 1.66, "HSE06": 2.58, "DD-PBE0": 3.19, "HISS": 3.45, "HSE06, relaxed": 2.62}, "calculated_static_permittivity_in_the_correction": 18.1, "charges": [{"charge": "+1", "starting_structures": "25", "hydrogen_is": "H on metal", "hydrogen": [{"nearest_O_Å": 2.522, "its_metals": "In at 1.95 Å (5 O), In at 2.05 Å (5 O)", "Bader_charge_e": -0.47}], "from_the_chosen_site_Å": 0.39, "film's_change": {"furthest_move": "O by 0.33 Å"}, "atoms_within_3.5_Å_xyz": "H 0.00 0.00 0.00; In -1.15 0.21 -1.56; In 0.50 -0.87 1.79; O -0.19 -1.77 -1.79; In 1.85 -1.39 -1.10; O 1.67 1.07 1.68; O -1.07 1.98 1.53; O -0.24 -2.71 0.94; In 2.03 2.05 -0.16; O 2.76 0.47 -1.15; O 0.27 1.48 -2.67; O -2.14 2.01 -0.94; O 2.30 -1.83 0.91; O -3.18 -0.50 -1.21; O -0.75 -0.44 3.38; O 0.51 3.43 -0.45", "H's_wavenumbers_cm⁻¹": [1262, 791, 590], "formation_energy_eV": {"r²SCAN": 3.19, "HSE06": 3.12, "DD-PBE0": 3.41, "HISS": 3.71, "HSE06, relaxed": 3.16}, "of_which_the_images'_correction_in_r²SCAN_eV": 0.08, "a_lower_form_one_hop_away": {"hop": "from H on metal to a hydroxyl", "barrier_in_r²SCAN_eV": 0.83, "formation_energy_eV": {"r²SCAN": 2.5, "HSE06": 2.35, "DD-PBE0": 2.64, "HISS": 3.08, "HSE06, relaxed": 2.39}}, "to_add_for_a_free_energy_eV": {"for its O, against 0.2 bar of O₂": {"100 °C": -0.4}, "for its H, against 0.05 bar of H₂": {"100 °C": 0.28, "250 °C": 0.4}, "note": "Those two gases can't be in equilibrium together. In H₂, water sets a far lower potential for O, which wasn't calculated."}}, {"charge": "0", "starting_structures": "9, of which 5 gave electrons to the conduction band", "hydrogen_is": "H on metal", "hydrogen": [{"nearest_O_Å": 2.491, "its_metals": "In at 1.91 Å (5 O), In at 2.09 Å (4 O), In at 2.36 Å (5 O)", "Bader_charge_e": -0.45}], "trapped_electrons": {"of_the_highest_filled_level": "In with 4 O has 26% (and gains 0.52 e), In with 5 O has 5% (and gains 0.09 e)", "closest_of_those_metals": "In–In at 3.21 Å, against 3.19 in the perfect film"}, "from_the_chosen_site_Å": 0.36, "film's_change": {"furthest_move": "O by 1.98 Å", "move_over_0.5_Å": "3 O, 1 In and 1 Ti", "bonds_broken": "2 In–O and 1 Ti–O", "bonds_made": "1 In–O and 1 Ti–O"}, "trapped_electrons'_Kohn–Sham_level_eV": {"r²SCAN": -0.02, "HSE06": -0.42, "DD-PBE0": -1.01, "HISS": -0.84, "HSE06, relaxed": -0.51}, "formation_energy_eV": {"r²SCAN": 4.59, "HSE06": 4.38, "DD-PBE0": 4.39, "HISS": 4.75, "HSE06, relaxed": 4.39}}, {"charge": "−1", "starting_structures": "102, of which 64 gave electrons to the conduction band, 4 went to another place or bonding and 4 trapped their charge elsewhere in the film", "hydrogen_is": "H on metal", "hydrogen": [{"nearest_O_Å": 2.489, "its_metals": "In at 2.02 Å (5 O), In at 2.05 Å (5 O)", "Bader_charge_e": -0.49}], "trapped_electrons": {"of_the_highest_filled_level": "In with 3 O has 24% (and gains 0.74 e), In with 4 O has 13% (and gains 0.42 e)", "closest_of_those_metals": "In–In at 2.79 Å, against 3.67 in the perfect film"}, "from_the_chosen_site_Å": 0.54, "film's_change": {"furthest_move": "O by 2.15 Å", "move_over_0.5_Å": "3 O and 2 In", "bonds_broken": "4 In–O and 1 Ti–O", "bonds_made": "3 In–O"}, "atoms_within_3.5_Å_xyz": "H 0.00 0.00 0.00; In 0.59 -0.81 1.75; In -1.20 0.33 -1.63; O -0.12 -1.68 -1.83; In 1.89 -1.30 -1.11; O 1.78 1.09 1.70; O -0.94 2.09 1.45; O -0.16 -2.63 0.93; In 1.93 2.16 -0.13; O 0.24 1.45 -2.72; O 2.87 0.53 -1.04; O -2.43 1.85 -0.69; O 2.45 -1.74 0.90; O -0.63 -0.37 3.36; O -3.15 -0.59 -1.34", "H's_wavenumbers_cm⁻¹": [1115, 824, 583], "trapped_electrons'_Kohn–Sham_level_eV": {"r²SCAN": -0.56, "HSE06": -1.11, "DD-PBE0": -1.72, "HISS": -1.62, "HSE06, relaxed": -1.17}, "formation_energy_eV": {"r²SCAN": 4.54, "HSE06": 4.11, "DD-PBE0": 3.82, "HISS": 4.13, "HSE06, relaxed": 4.09}, "of_which_the_images'_correction_in_r²SCAN_eV": 0.08, "to_add_for_a_free_energy_eV": {"for its O, against 0.2 bar of O₂": {"100 °C": -0.4}, "for its H, against 0.05 bar of H₂": {"100 °C": 0.27}, "note": "Those two gases can't be in equilibrium together. In H₂, water sets a far lower potential for O, which wasn't calculated."}}], "level_(+1/−1)_from_the_conduction_edge_eV": {"r²SCAN": 0.68, "HSE06": 0.49, "DD-PBE0": 0.21, "HISS": 0.21, "HSE06, relaxed": 0.47}, "that_level_with_the_lower_forms_one_hop_away_eV": {"r²SCAN": 1.02, "HSE06": 0.88, "DD-PBE0": 0.59, "HISS": 0.53, "HSE06, relaxed": 0.85}, "stable_charge_at_the_conduction_edge,_before_any_hop": {"r²SCAN": "+1", "HSE06": "+1", "DD-PBE0": "+1", "HISS": "+1", "HSE06, relaxed": "+1"}, "those_methods_agree_on_it": true, "formation_energy_of_this_site's_vacancy_with_no_H,_before_any_settling_elsewhere,_by_charge_eV": {"+2": {"r²SCAN": 2.69, "HSE06": 2.71, "DD-PBE0": 3.29, "HISS": 3.65, "HSE06, relaxed": 2.7}, "0": {"r²SCAN": 3.38, "HSE06": 3.11, "DD-PBE0": 3.11, "HISS": 3.55, "HSE06, relaxed": 3.11}}, "energy_of_filling_it_from_H₂,_for_each_H,_with_electrons_at_the_conduction_edge_eV": {"from charge 0 to +1": {"r²SCAN": -0.19, "HSE06": 0.01, "DD-PBE0": 0.3, "HISS": 0.16, "HSE06, relaxed": 0.04}, "from charge +2 to +1": {"r²SCAN": 0.49, "HSE06": 0.41, "DD-PBE0": 0.12, "HISS": 0.06, "HSE06, relaxed": 0.45}}, "notes": ["At charge 0, in r²SCAN, HSE06 and relaxed HSE06, the highest filled level lies over the conduction edge or within 0.6 eV of it, so in a larger cell the band may take its electrons.", "At charge −1, a start whose charge was trapped further off, and so doesn't count as this defect's, lay 0.7 eV lower in the search."], "note_on_the_runs": "A run of rough relaxations has up to four, with the time of all and the steps of the longest.", "run_times": ["rough r²SCAN relaxations of a search, in our DFT code, 67 runs (155 atoms): 72 to 2,202 s each on 4 vCPUs (AMD EPYC, AMD EPYC 9755, Intel Xeon).", "relaxations with a learned potential, and not DFT, 2 runs (155 atoms): 5 to 7 s each on one shared H100.", "r²SCAN relaxation and single point, in our DFT code, 7 runs (155 atoms): 207 to 3,061 s each on 8 vCPUs (AMD EPYC, AMD EPYC 9755, Intel Xeon).", "single points in HSE06, DD-PBE0, HISS, with the search for lower states, in our DFT code, 6 runs (155 atoms): 42 to 178 s each on one H100.", "HSE06 relaxation and single point, in our DFT code, 6 runs (155 atoms): 22 to 63 s each on one H100.", "r²SCAN force constants by finite differences, in our DFT code, 3 runs (155 atoms): 192 to 383 s each on 8 vCPUs (AMD EPYC, AMD EPYC 9755).", "the molecule O₂ in each method, in our DFT code (2 atoms): 331 s on 8 vCPUs (AMD EPYC 9755).", "the molecule H₂ in each method, in our DFT code (2 atoms): 312 s on 8 vCPUs (Intel Xeon).", "single points in r²SCAN, HSE06, DD-PBE0, HISS, with the search for lower states, in our DFT code (155 atoms): 118 s on one H100.", "single points in HSE06, with the search for lower states, in our DFT code (155 atoms): 712 s on 32 vCPUs (AMD EPYC)."]}